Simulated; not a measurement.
{"formula": "MgF2", "space_group": "Pa-3", "property": "Raman spectrum", "method": {"name": "harmonic modes at Γ, from force constants, Born charges and Raman tensors by perturbation theory in r²SCAN, with Placzek's formula for a powder's areas at 532 nm and 300 K, off resonance", "program": "The DFT code, with our own scripts for the modes, their symmetries and their areas", "known_error": "In our tests on 40 insulators, half of 110 measured Raman lines were met within 1.4%, and nine in ten within 7%; the line of largest area was the one that is measured strongest in 8 of 10 crystals (whose spectra we took from memory), and no efficiency was set against a measured one."}, "notes": ["Strongest means of largest area. Widths aren't calculated, and a narrow line may stand taller.", "The remaining notes are on the crystal's structure and ground state.", "A real form can lie above another if it is made at high pressure or temperature. DFT can also misrank two forms, as r²SCAN puts rutile above anatase, and hcp Co above bcc.", "The gap of a halide in r²SCAN is typically 25 to 35% too narrow, by our tests."], "structure": {"cell": {"a": 4.936}, "sites": [["Mg", "4a", 0, 0, 0], ["F", "8c", 0.341, 0.341, 0.341]], "relaxed_in": "r²SCAN", "starting_structure": "a calculated one from the Materials Project"}, "values": {"lines_allowed_by_symmetry": 5, "strongest_line_cm-1": 197, "strongest_line_percent_of_area": 44, "strongest_line_efficiency_1e-9_per_cm_per_sr": 0.42, "total_efficiency_1e-9_per_cm_per_sr": 0.95, "lines": [{"frequency_cm-1": 197, "symmetry": "Ag", "area_percent_of_strongest": 100, "kinetic_energy_and_motion": "F 100%"}, {"frequency_cm-1": 241, "symmetry": "Tg", "area_percent_of_strongest": 55, "kinetic_energy_and_motion": "F 100%"}, {"frequency_cm-1": 285, "symmetry": "Eg", "area_percent_of_strongest": 65, "kinetic_energy_and_motion": "F 100%"}, {"frequency_cm-1": 378, "symmetry": "Tg", "area_percent_of_strongest": 6, "kinetic_energy_and_motion": "F 100%"}, {"frequency_cm-1": 441, "symmetry": "Tg", "area_percent_of_strongest": 2, "kinetic_energy_and_motion": "F 100%"}], "optical_modes_by_where_symmetry_allows_them": {"Raman": "Ag + Eg + 3Tg", "infrared": "5Tu", "neither Raman nor infrared": "2Au + 2Eu"}, "mean_electronic_permittivity": 2.05}, "measured": ["Measured on MgF2 (rutile, P42/mnm): electronic permittivity 1.9."], "ground_state": {"method": "r²SCAN", "program": "dft", "energy_above_hull_meV_per_atom": 57, "magnetic_order": "none"}, "notes_on_the_results": {"notes": ["A separate calculation of its harmonic spectrum, by frozen waves, found no imaginary mode at its own wavevectors.", "The remaining notes are on the crystal's structure and ground state.", "The crystal lies 57 meV per atom above another structure of this formula, one from the Materials Project in space group P4_2/mnm."]}, "run_times": {"this_property": ["r²SCAN DFPT Γ-point phonons, permittivity and Born charges with their ground state (12 atoms, 5×5×5 k-mesh, further k-points of its own for the field's response): 14 s on 16 vCPUs (AMD EPYC).", "r²SCAN DFPT Raman tensors and χ⁽²⁾ with their ground state (12 atoms, 4×4×4 k-mesh, further k-points of its own for the field's response): 17 s on 16 vCPUs (Intel Xeon).", "Together these used 8.3 vCPU-minutes."]}}